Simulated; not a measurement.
{"formula": "BaAsN", "space_group": "P-6m2", "property": "refractive index and optical absorption", "method": {"name": "r²SCAN+rVV10 by independent particles, moved to HSE06's gap, without excitons, local fields, phonons or spin–orbit coupling", "program": "dft", "known_error": "In our tests on 54 crystals with direct gaps over 1.2 eV, it missed the refractive index measured below the gap by 3% on average, while Abbe numbers were about a quarter too high, and absorption near the edge was often only half the measured."}, "notes": ["Local fields, which are strong in a molecule or a molecular ion, would lower the index most along its bonds, and can halve the birefringence."], "caution": "Some of these results are doubtful; see the notes after them.", "structure": {"cell": {"a": 5.246, "c": 6.539}, "sites": [["Ba", "1a", 0, 0, 0], ["Ba", "1d", "1/3", "2/3", 0.5], ["As", "2i", "2/3", "1/3", 0.1908], ["N", "2g", 0, 0, 0.4128]], "relaxed_in": "r²SCAN+rVV10", "starting_structure": "a calculated one from the Alexandria database"}, "values": {"refractive_index_at_long_wavelengths": 3.83, "electronic_permittivity": 14.6, "refractive_index_at_589_nm": 2.17, "refractive_index_at_589_nm_by_polarisation": {"across c": 2.33, "along c": 1.97}, "birefringence_at_long_wavelengths": 0.766, "birefringence_at_589_nm": 0.358, "abbe_number": null, "onset_of_direct_absorption_at_1_per_μm_eV": 0.81, "onset_above_band_gap_eV": 0.4, "onset_of_direct_absorption_at_10_per_μm_eV": 1.07, "direct_absorption_at_589_nm_per_μm": 45, "efficiency_of_an_ideal_solar_cell_0.5_μm_thick_by_direct_absorption_percent": 7.8}, "ground_state": {"method": "r²SCAN+rVV10", "program": "dft", "energy_above_hull_meV_per_atom": 27, "magnetic_order": "none"}, "notes_on_the_results": {"notes": ["Every transition is moved up by 0.31 eV, which makes the least direct gap 0.81 eV, as in HSE06. The band gap in HSE06 is 0.41 eV, and without phonons nothing is absorbed between the two.", "The transition across r²SCAN+rVV10's least direct gap, at K, is allowed: its Kane energy 2|p|²/m is 1.62 eV, as a mean over polarisations (2.4 across c and 0.00 along c).", "Some polarisation reaches 1 per μm at 0.81 eV, and at 0.99 eV all of them do, a spread of 0.18 eV. By axis, it is first reached at 0.81 eV across c and 0.99 eV along c.", "Up to 8 eV, the mean ε₂, smoothed by 0.1 eV, has peaks of 19 at 1.6 eV, 8.9 at 3.9 eV, 7.0 at 4.9 eV and 5.7 at 6.3 eV.", "Light of 589 nm lies above the direct gap, so the index there is the real part of a complex one, which we haven't tested and which can change fast with the wavelength. The mean index doesn't rise from 656 nm to 486, where it is 2.50 and 1.93, so it has no Abbe number.", "Sunlight (AM1.5G) offers 66.9 mA/cm² above the band gap of 0.41 eV, of which a film 500 nm thick on a mirror, with no reflection at its front, absorbs 53.8 by direct transitions. With only the radiative loss of a perfect absorber with that gap, a film's efficiency would be 7.8%.", "Spin–orbit coupling, which is left out, narrows the least direct gap by 0.09 eV, and may move the onsets by as much.", "The onsets share the error of HSE06's gap. In our tests on 27 semiconductors to which it gave under 1 eV, HSE06 missed the measured gap by 0.2 eV on average.", "The remaining notes are on the crystal's structure and ground state.", "In r²SCAN+rVV10, a gap as narrow as this crystal's is often half the real one, or less."]}, "run_times": {"this_property": ["HSE06 single point with band energies, 2 runs (6 atoms, 100 k-points): 22 s (bands at 3 k-points) and 24 s (bands at 4 k-points) on 16 vCPUs (AMD EPYC).", "r²SCAN+rVV10 single point with independent-particle optics (6 atoms, 294 k-points, 69 bands, k·p interpolation between the k-points): 22 s on 4 vCPUs (AMD EPYC).", "r²SCAN+rVV10 single point with independent-particle optics (6 atoms, 294 k-points, 1 k-point for the optics, 20 empty bands): 18 s on 4 vCPUs (AMD EPYC).", "Together these used 15 vCPU-minutes."]}}